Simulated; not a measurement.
{"formula": "Mn2CrVSe6", "space_group": "R3", "property": "magnetic ground state among collinear orders", "method": {"name": "r²SCAN", "program": "dft", "known_error": "On metals of V to Ni other than oxides and halides in our tests, it told rightly whether a magnet has a net moment or is an antiferromagnet in 82 of 96, made strong magnets' net moments 14% too large on average, and gave moments to 13 of 22 that have no magnetic order. Its competing phases and elements may have used one too. Put on one zero, their energies agreed within 0.13 meV per atom in nine of ten, but about one magnetic run in fifty ended in another state."}, "notes": ["The moments are spins alone, and a site's is that within a sphere whose radius is about 0.4 of its atom's shortest bond.", "A label such as Mn1 counts that element's sites, in the structure's order.", "The polarisation is averaged over about 0.1 eV.", "Without a U, r²SCAN can turn an insulating sulfide or selenide with moments into a metal, as r²SCAN did GaV₄S₈ in our tests, though most such metals had no gap in HSE06 either.", "r²SCAN can give a metal moments that are too large, or that the real one lacks, and can choose the wrong order."], "caution": "Some of these results are doubtful; see the notes after them.", "values": {"magnetic_order": "ferromagnetic", "kind_of_order_is_decided_in_this_method": true, "net_moment_μB_per_formula_unit": 13.0, "magnetisation_T": 0.74, "site_moments_μB": {"Mn1": 3.94, "Mn2": 3.93, "Cr": 3.04, "V": 2.0, "Se1": -0.14, "Se2": -0.15}, "spin_polarisation_at_fermi_level_percent": 100, "whole_band_gap_of_the_insulating_spin_eV": 1.22, "list_of_orders": [{"order": "parallel spins", "energy_meV_per_magnetic_atom": 0}, {"order": "Cr opposed to Mn and V (spins opposed in all of the Cr–Mn1 pairs at 3.23 Å, none of the Mn2–V pairs at 3.26 Å, all of the Cr–Mn2 pairs at 3.74 Å, all of the Cr–V pairs at 4.67 Å, none of the Mn1–Mn2 pairs at 4.69 Å and all of the Cr–V pairs at 4.71 Å)", "energy_meV_per_magnetic_atom": 67}, {"order": "spins opposed in all of the Cr–Mn1 pairs at 3.23 Å, none of the Mn2–V pairs at 3.26 Å, none of the Cr–Mn2 pairs at 3.74 Å, all of the Cr–V pairs at 4.67 Å, half of the Mn1–Mn2 pairs at 4.69 Å and none of the Cr–V pairs at 4.71 Å", "energy_meV_per_magnetic_atom": 84}, {"order": "Mn and Cr opposed to V (spins opposed in none of the Cr–Mn1 pairs at 3.23 Å, all of the Mn2–V pairs at 3.26 Å, none of the Cr–Mn2 pairs at 3.74 Å, all of the Cr–V pairs at 4.67 Å, none of the Mn1–Mn2 pairs at 4.69 Å and all of the Cr–V pairs at 4.71 Å)", "energy_meV_per_magnetic_atom": 102}, {"order": "Cr and V opposed to Mn (spins opposed in all of the Cr–Mn1 pairs at 3.23 Å, all of the Mn2–V pairs at 3.26 Å, all of the Cr–Mn2 pairs at 3.74 Å, none of the Cr–V pairs at 4.67 Å, none of the Mn1–Mn2 pairs at 4.69 Å and none of the Cr–V pairs at 4.71 Å)", "energy_meV_per_magnetic_atom": 126}]}, "structure": {"cell": {"a": 6.445, "c": 17.142}, "sites": [["Mn", "3a", 0, 0, 0], ["Mn", "3a", 0, 0, 0.5001], ["Cr", "3a", 0, 0, 0.1885], ["V", "3a", 0, 0, 0.6902], ["Se", "9b", -0.002, 0.686, 0.5947], ["Se", "9b", 0.0223, 0.353, 0.7618]], "relaxed_in": "r²SCAN", "starting_structure": "a calculated one from the Alexandria database"}, "ground_state": {"method": "r²SCAN", "program": "dft", "energy_above_hull_meV_per_atom": 49}, "notes_on_the_results": {"notes": ["By their coarse meshes of k-points, the list's energies can be several meV off.", "This is the lowest state found from 32 collinear starts. The list's distances and energies, per Mn or Cr or V atom, are from rougher runs with fewer k-points, on the structure relaxed from parallel spins. With the two compared states relaxed and with the full k-points, the best other state lies 62 meV per Mn or Cr or V atom higher. The list leaves out further states, from +84 up.", "The Mn and V ions lie on a symmetry axis and, by a rough count from the net moment, may have their d level partly filled, and no run started from a Jahn–Teller distortion that alternates from ion to ion. So r²SCAN could have missed a gap that needs such a distortion, or an order of the orbitals or charges.", "It is a half-metal, with its gap in the minority spin."]}}